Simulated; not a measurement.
{"reaction": "[Mg(HSO₄)(H₂O)₅]⁺ ⇌ [Mg(SO₄)(H₂O)₅] + H⁺", "what": "Loss of a proton from Mg(II) with 1 × sulfate, at a net charge of +1", "ligand": {"name": "sulfate", "as_a_neutral_molecule": "H₂SO₄", "SMILES_without_its_movable_protons,_and_with_its_donors_numbered": "[O-:1]S([O-:2])(=[O:3])=[O:4]"}, "about": "An equilibrium in water at 25 °C and infinite dilution, of the sort that decides what wet etches, cleans and polishes dissolve and keep in solution. A complex here has one central atom, and is given in its lowest form found, with whatever number of bound waters that has. Ions and ligands are crossed to fill series, so many of these species would really precipitate, polymerise or react further, or form too slowly to be seen, and none of that is considered.", "series": ["Loss of a proton from M(II) with 1 × sulfate, at a net charge of +1", "Loss of a proton from Mg(II) with 1 × L, at a net charge of +1", "Loss of a proton from Mg(II) with n × sulfate, at a net charge of +3 − 2n", "Loss of a proton from Mg(II) with 1 × sulfate, at a net charge of q"], "method": {"solvent": "There are two models of the water, both inside a continuum. The fuller one gives each solute 12 explicit outer waters, beyond any that are bound to its centre. The other has no outer waters. The continuum has no hydrogen bonds, and hydrates small or highly charged ions too weakly, so without outer waters a reaction that neutralises charge is often too favourable by many powers of ten.", "structures": "The learned potential OrbMol-v2, with a cheap continuum and corrections from DFT, searched the number of bound waters, the donors, the protons' places, the shape and the conformation. The lowest forms were then relaxed in B3LYP-D4 by PySCF, in C-PCM water with SMD's radii, with def2-SVP on H to F, def2-TZVP on heavier atoms (less the main groups' f functions), and diffuse functions on N, chalcogens and halogens. They were ranked by their free energy in ωB97M-V, the main method, less 8 kJ/mol for each bound water, which is our estimate of its gain from outer waters. The lowest was given outer waters, as were any close second and any likely form with one or two more bound waters, which may last only among outer ones. The lowest of those was then taken, by that method and the potential's vibrations, or by DFT's own where those were in doubt. It's used in every method. The model with no outer waters uses the form from which that cluster was begun, which needn't be its own lowest. Except under its clusters, a species is described below as it is with no outer waters.", "outer_waters": "The learned potential searched about 250 arrangements of the outer waters on that form, and B3LYP-D4 relaxed the whole of the likeliest cluster in which the solute keeps its protons and ligands. Its vibrations are from one-sided differences of DFT's forces, less the potential's estimate of their anharmonic error. A solute X has the chemical potential of X(H₂O)₁₂, less that of (H₂O)₁₂ at a twelfth of the liquid's concentration. One minimum so stands for the liquid's many arrangements. Bound waters may come off as it relaxes, which leaves more than 12 outer ones, and those further ones are subtracted at water's own chemical potential. The solute's conformation isn't searched again among the waters, so it may keep an inner hydrogen bond that they would really open. A free ligand, or an ion with only water's ligands, usually has the mean of two or three independent searches. Any CCSD(T) value with outer waters is ωB97M-V's, plus what CCSD(T) changes in the reaction without them, in which each proton is for this counted as H₃O⁺ less H₂O. There is none if a species has another form among the waters.", "free_energies": "All methods share the terms for nuclear motion: a rigid rotor with B3LYP-D4's unscaled harmonic vibrations, from differences of its forces, with Grimme's free-rotor entropy for modes under about 100 cm⁻¹. Small imaginary wavenumbers, which waters' nearly free turns often give, count as real. The terms include the spin's multiplicity and the symmetry number, which for a complex and its clusters is that of its donors on the nearest ideal polyhedron, halved if it's chiral and its ligand isn't. A linear complex has the whole molecule's, if that is larger. Other forms, conformers and orbital degeneracy aren't counted. Solutes are at 1 mol/L, and water is the pure liquid.", "energies": "Final energies are single points by PySCF, in the def2-TZVPD basis with density fitting, in SMD's continuum of water at 25 °C, with SMD18's radii for Br and I and at least 2 Å for each metal. Elements past Kr have def2's scalar-relativistic core potentials, and there is no other relativity, no spin–orbit coupling and no counterpoise correction. The second continuum is C-PCM, with 1.2 times the van der Waals radii (1.32 Å for H, and at least 2.4 Å for metals) and no surface tensions. The values in a vacuum are on the same structures. There most ions with two or more negative charges don't bind their last electrons, which only the basis holds in.", "water": "With outer waters, a water molecule's chemical potential is the step from (H₂O)₁₂ to (H₂O)₁₃, by the means of about 16 searches of each. Without them, it's that of one molecule in the continuum, at 55.34 mol/L.", "protons": "With outer waters, the proton's chemical potential is calculated, as the step from (H₂O)₁₂ to H⁺(H₂O)₁₂. Without them it isn't calculated: its hydration free energy is −1112.5 kJ/mol, which Tissandier and colleagues derived from measurements (as given by Kelly, Cramer and Truhlar, J. Phys. Chem. B 111, 408).", "properties": "Charges, spins and Wiberg's bond orders are of ωB97M-V's orbitals in SMD, in intrinsic atomic orbitals that are built on the free atoms' Hartree–Fock orbitals. The frontier levels are that calculation's too, where the lowest empty one is often a diffuse state, and the dipole is about the centre of mass.", "tests": "Of 464 species that were searched again with twice the starts, 13 came out over 14 kJ/mol lower with outer waters, which is 2.5 powers of ten in a constant, and 13 as much higher. The largest fall was 25 kJ/mol. Of 925 searches of outer waters on ions that had several, 1 ended over 25 kJ/mol above their middle one, or the lower of two. Such a stray is left out, but wouldn't be noticed in a complex with a ligand, which nearly always has only one. In 189 reactions with no outer waters, ωB97M-V/def2-QZVPPD was 2.9 kJ/mol from the main method on average (4.2% of their free energies' mean size). In 189 reactions with no outer waters, ωB97M-V by Psi4 was 0.9 kJ/mol from the main method on average (1.3% of their free energies' mean size).", "runs": "The runs below include those on rival forms, whose warnings needn't apply to the forms that are used."}, "results": [{"model": "with 12 outer waters", "equation": "[Mg(HSO₄)(H₂O)₅]⁺ ⇌ [Mg(SO₄)(H₂O)₅] + H⁺", "known_error": "Against 183 pKa values of complexes and oxoacids that were measured, or follow from measured constants, ωB97M-V's values with 12 outer waters were 1.6 powers of ten off on average (26% of their mean size), with a mean error of −0.3. The other methods' average misses were: PBE0-D3(BJ) 2.2, r²SCAN-D4 2.6, CCSD(T) 2.1 (on 81). Between like-charged cases that differ only in the ion or the ligand, the 1548 changes were off by 55% of their measured mean size, and 90% of the 1221 of a power of ten or more had the right sign. Within one oxidation state, the 563 changes were off by 80% of their measured mean size, and 85% of the 362 of a power of ten or more had the right sign. The check of ωB97M-V, whose marks were 2 powers of ten, 50% and 85%, was missed. For the 50 with this case's charges, the mean error was −0.1, with a standard deviation of 2.5. For the 5 with this ion, the mean error was −1.9, with a standard deviation of 2.0. Too few have this ligand to give an error for those.", "scatter": "Independent searches of one solute's outer waters scatter by about 6 kJ/mol, which here is a standard deviation of about 1.4 in the value.", "pKa": {"ωB97M-V": 0.0, "PBE0-D3(BJ)": -0.3, "r²SCAN-D4": -0.9}, "agreement": "The 3 methods agree in sign, and span 0.9. They share the structures and the model of the water, whose errors aren't in that spread."}, {"model": "with no outer waters", "equation": "[Mg(HSO₄)(H₂O)₅]⁺ ⇌ [Mg(SO₄)(H₂O)₅] + H⁺", "known_error": "Against 184 pKa values of complexes and oxoacids that were measured, or follow from measured constants, ωB97M-V's values with no outer waters were 3.7 powers of ten off on average (61% of their mean size), with a mean error of −1.6. The other methods' average misses were: PBE0-D3(BJ) 3.7, r²SCAN-D4 3.6, LC-ωPBE-D3(BJ) 3.8, CCSD(T) 4.3 (on 98). Between like-charged cases that differ only in the ion or the ligand, the 1583 changes were off by 91% of their measured mean size, and 87% of the 1256 of a power of ten or more had the right sign. Within one oxidation state, the 564 changes were off by 118% of their measured mean size, and 85% of the 363 of a power of ten or more had the right sign. The check of ωB97M-V, whose marks were 2 powers of ten, 50% and 85%, was missed. For the 50 with this case's charges, the mean error was −2.6, with a standard deviation of 3.1. For the 5 with this ion, the mean error was −0.4, with a standard deviation of 2.3. Too few have this ligand to give an error for those.", "pKa": {"ωB97M-V": -3.0, "PBE0-D3(BJ)": -0.4, "r²SCAN-D4": -1.3, "LC-ωPBE-D3(BJ)": -0.6}, "agreement": "The 4 methods agree in sign, and span 2.6, or 87% of ωB97M-V's value. They share the structures and the model of the water, whose errors aren't in that spread.", "in_another_continuum": {"ωB97M-V in C-PCM": -3.7}}], "free_energy's_parts_kJ_per_mol": {"ωB97M-V energy in a vacuum": 1001.7, "ωB97M-V SMD solvation": 142.0, "the protons' cited hydration": -1112.5, "B3LYP-D4 nuclear motion, with spin and symmetry": -48.5, "total with no outer waters": -17.2, "ωB97M-V change to the model with outer waters": 17.4, "total with 12 outer waters": 0.1}, "species": [{"species": "[Mg(HSO₄)(H₂O)₅]⁺", "spin": "singlet", "coordination_number": 6, "shape": "octahedral", "opposite_each_other": ["H₂O and H₂O", "H₂O and H₂O", "H₂O and sulfuryl O of HSO₄"], "bonds_to_the_centre": [{"donor": "sulfuryl O of HSO₄", "B3LYP-D4_lengths_Å": [2.079], "ωB97M-V_bond_orders": [0.1]}, {"donor": "H₂O", "B3LYP-D4_lengths_Å": [2.071, 2.072, 2.073, 2.078, 2.149], "ωB97M-V_bond_orders": [0.09, 0.09, 0.1, 0.1, 0.08]}], "ωB97M-V_charges_e": {"Mg": 1.66, "HSO₄": -0.94, "H₂O, on average": 0.06}, "the_ligands'_movable_protons_are_on": {"sulfuryl O": 1}, "most_positive_proton": {"on": "O", "ωB97M-V_charge_e": 0.441, "B3LYP-D4_bond_length_Å": 0.972}, "ωB97M-V_levels_eV": {"highest filled": -10.821, "lowest empty": 0.381}, "ωB97M-V_dipole_D": 27.14, "ωB97M-V_SMD_solvation_energy_kJ_per_mol": -498.4, "B3LYP-D4_zero_point_energy_kJ_per_mol": 399.7, "symmetry_number": 4, "searched": {"relaxations by the learned potential": 220, "constitutions ranked by DFT": 17, "forms that DFT began to relax": 9}, "B3LYP-D4_harmonic_wavenumbers_cm⁻¹": "48 77 83 102 108 115 134 136 139 144 150 169 178 193 204 220 247 256 269 275 282 315 318 383 399 413 421 425 483 484 507 511 519 552 556 566 585 711 721 793 1030 1137 1224 1315 1575 1579 1580 1584 1588 3324 3536 3738 3761 3763 3764 3807 3812 3836 3838 3839", "B3LYP-D4_atoms_Å": "Mg 0.000 0.000 0.000; O -1.272 -1.642 0.080; S -0.977 -3.084 -0.052; O -2.150 -3.920 0.007; O 0.109 -3.476 0.843; O -0.440 -3.264 -1.546; O 1.067 -0.982 -1.585; O 1.207 -0.980 1.380; O 1.286 1.616 -0.184; O -1.286 0.828 -1.397; O -1.035 0.955 1.518; H 1.388 2.238 0.553; H -0.968 1.483 -2.039; H 2.168 -0.857 1.361; H 2.011 -1.163 -1.438; H -0.651 1.010 2.407; H -1.889 0.246 -1.886; H 2.171 1.510 -0.568; H 1.050 -1.950 1.376; H -1.462 1.811 1.359; H 1.016 -0.555 -2.457; H 0.213 -2.538 -1.737", "its_clusters_with_outer_waters": [{"hydrogen_bonds_given_to_the_outer_waters": 9, "hydrogen_bonds_taken_from_them": 4, "ωB97M-V_charge_on_them_e": 0.47, "B3LYP-D4_bonds_to_the_centre_Å": {"sulfuryl O of HSO₄": [2.108], "H₂O": [2.061, 2.078, 2.11, 2.114, 2.123]}, "ωB97M-V_chemical_potential_less_that_with_no_outer_waters_kJ_per_mol": -20.8}], "the_first_cluster's_B3LYP-D4_atoms_Å": "Mg 0.000 0.000 0.000; O -1.679 -1.268 0.128; S -1.778 -2.732 -0.016; O -3.151 -3.191 -0.143; O -1.010 -3.425 1.012; O -1.112 -3.068 -1.413; O 0.579 -1.126 -1.704; O 0.969 -1.393 1.260; O 1.718 1.134 -0.111; O -1.251 1.220 -1.125; O -0.579 1.163 1.663; H 1.605 2.061 0.189; H -0.898 2.093 -1.439; H 1.925 -1.616 1.071; H 1.543 -1.347 -1.796; H -0.332 0.781 2.540; H -1.799 0.843 -1.855; H 2.308 1.167 -0.902; H 0.493 -2.245 1.329; H -1.543 1.367 1.669; H 0.311 -0.746 -2.587; H -0.365 -2.401 -1.598; O -0.251 -0.119 -4.041; H -1.223 -0.068 -3.862; H -0.144 -0.678 -4.825; O 3.505 -1.992 0.676; H 3.535 -1.791 -0.290; H 4.139 -1.383 1.085; O -0.164 3.600 -1.756; H -0.830 4.302 -1.949; H 0.168 3.762 -0.846; O 0.429 -0.261 3.749; H 1.203 0.145 4.168; H 0.783 -0.762 2.980; O 3.239 -1.438 -1.985; H 3.606 -1.979 -2.700; H 3.385 -0.492 -2.238; O -4.359 -1.923 -2.366; H -4.000 -2.409 -1.593; H -4.444 -2.592 -3.062; O 3.250 1.224 -2.373; H 2.551 1.632 -2.960; H 4.021 1.810 -2.407; O -2.076 5.461 -2.428; H -2.864 5.413 -1.863; H -1.791 6.386 -2.369; O 1.206 2.243 -3.760; H 0.646 1.449 -3.911; H 0.732 2.764 -3.073; O -3.129 1.762 0.887; H -2.610 1.671 0.056; H -3.355 2.702 0.944; O -2.776 0.150 -3.124; H -3.339 -0.624 -2.858; H -3.374 0.776 -3.560; O 0.710 3.506 0.882; H 1.062 4.107 1.555; H 0.178 2.830 1.359"}, {"species": "[Mg(SO₄)(H₂O)₅]", "spin": "singlet", "coordination_number": 6, "shape": "octahedral", "opposite_each_other": ["H₂O and H₂O", "H₂O and H₂O", "H₂O and sulfuryl O of SO₄"], "bonds_to_the_centre": [{"donor": "sulfuryl O of SO₄", "B3LYP-D4_lengths_Å": [2.045], "ωB97M-V_bond_orders": [0.11]}, {"donor": "H₂O", "B3LYP-D4_lengths_Å": [2.091, 2.093, 2.096, 2.098, 2.107], "ωB97M-V_bond_orders": [0.09, 0.09, 0.09, 0.09, 0.09]}], "ωB97M-V_charges_e": {"Mg": 1.65, "SO₄": -1.75, "H₂O, on average": 0.02}, "most_positive_proton": {"on": "O", "ωB97M-V_charge_e": 0.434, "B3LYP-D4_bond_length_Å": 0.97}, "ωB97M-V_levels_eV": {"highest filled": -9.815, "lowest empty": 0.484}, "ωB97M-V_dipole_D": 28.91, "ωB97M-V_SMD_solvation_energy_kJ_per_mol": -356.3, "B3LYP-D4_zero_point_energy_kJ_per_mol": 368.0, "symmetry_number": 4, "searched": {"relaxations by the learned potential": 440, "constitutions ranked by DFT": 29, "forms that DFT began to relax": 10}, "other_forms": [{"form": "[Mg(SO₄)(H₂O)₄]", "spin": "singlet", "shape": "octahedral", "donors": {"sulfuryl O of SO₄": 2, "H₂O": 4}, "free_energy_above_it_with_no_outer_waters_kJ_per_mol": {"ωB97M-V": 8.3, "PBE0-D3(BJ)": 11.3, "r²SCAN-D4": 13.1, "LC-ωPBE-D3(BJ)": 6.4}}, {"form": "[Mg(SO₄)(H₂O)₄]", "spin": "singlet", "shape": "trigonal bipyramidal", "donors": {"sulfuryl O of SO₄": 1, "H₂O": 4}, "free_energy_above_it_with_no_outer_waters_kJ_per_mol": {"ωB97M-V": 17.3, "PBE0-D3(BJ)": 14.7, "r²SCAN-D4": 18.6, "LC-ωPBE-D3(BJ)": 14.2}}], "B3LYP-D4_harmonic_wavenumbers_cm⁻¹": "40 74 87 100 115 125 132 137 143 152 154 176 188 209 217 245 250 257 285 306 311 316 344 378 394 404 443 447 488 493 503 537 552 579 596 610 845 878 952 1006 1037 1127 1576 1576 1580 1596 1604 3256 3269 3764 3764 3766 3814 3815 3838 3838 3841", "B3LYP-D4_atoms_Å": "Mg 0.000 0.000 0.000; O 1.278 0.193 1.585; S 2.606 0.910 1.607; O 2.365 2.326 1.206; O 3.493 0.254 0.604; O 3.183 0.833 2.954; O -1.614 0.406 1.269; O 0.273 2.040 -0.449; O -0.303 -2.046 0.341; O 1.652 -0.528 -1.182; O -1.328 -0.075 -1.613; H -1.188 -2.392 0.538; H -2.500 0.079 1.048; H -0.469 2.638 -0.274; H -1.507 -0.925 -2.044; H 1.751 -0.122 -2.056; H -1.503 0.239 2.218; H 2.471 -0.290 -0.669; H -1.234 0.569 -2.332; H 0.106 -2.692 -0.257; H 1.021 2.349 0.131", "its_clusters_with_outer_waters": [{"hydrogen_bonds_given_to_the_outer_waters": 8, "hydrogen_bonds_taken_from_them": 7, "ωB97M-V_charge_on_them_e": 0.12, "B3LYP-D4_bonds_to_the_centre_Å": {"sulfuryl O of SO₄": [2.093], "H₂O": [2.093, 2.094, 2.11, 2.111, 2.132]}, "ωB97M-V_chemical_potential_less_that_with_no_outer_waters_kJ_per_mol": -10.5}], "the_first_cluster's_B3LYP-D4_atoms_Å": "Mg 0.000 0.000 0.000; O 1.519 0.300 1.408; S 2.605 1.347 1.365; O 1.950 2.679 1.439; O 3.333 1.205 0.074; O 3.533 1.147 2.487; O -1.569 -0.122 1.379; O -0.293 2.085 -0.135; O 0.278 -2.065 0.211; O 1.466 0.186 -1.537; O -1.292 -0.327 -1.638; H -0.276 -2.455 0.926; H -1.641 -0.993 1.840; H -1.199 2.452 0.061; H -1.154 -1.210 -2.039; H 1.162 0.873 -2.179; H -1.771 0.595 2.032; H 2.263 0.581 -1.100; H -2.246 -0.244 -1.427; H 0.042 -2.546 -0.614; H 0.353 2.550 0.440; O -0.282 -2.847 -2.370; H 0.667 -2.749 -2.627; H -0.579 -3.696 -2.729; O -2.188 2.031 2.921; H -2.764 1.954 3.696; H -1.316 2.377 3.255; O 2.369 -2.143 -2.580; H 2.786 -2.014 -3.446; H 2.052 -1.246 -2.304; O 0.458 2.405 -2.798; H 0.071 2.469 -1.896; H -0.299 2.248 -3.384; O -2.803 2.921 0.392; H -2.719 2.719 1.352; H -3.275 2.140 0.033; O 0.689 -0.072 4.100; H 1.563 -0.018 4.557; H 0.918 -0.076 3.144; O 3.242 0.270 5.055; H 3.300 1.023 5.662; H 3.411 0.649 4.160; O -3.655 0.322 -0.382; H -3.079 0.045 0.368; H -4.500 -0.135 -0.257; O 0.282 2.709 3.758; H 0.434 1.779 4.040; H 0.846 2.803 2.959; O -1.439 -2.677 2.282; H -2.197 -3.279 2.240; H -1.095 -2.713 3.215; O -0.422 -2.460 4.758; H 0.301 -3.077 4.949; H 0.021 -1.592 4.563; O 4.357 -1.451 -0.449; H 4.046 -0.545 -0.247; H 3.755 -1.763 -1.150"}], "run_times": ["a search by a learned potential (OrbMol-v2, with a cheap continuum), with single points and forces by B3LYP-D4 in C-PCM water in PySCF, 2 runs (21 to 22 atoms): 398 to 404 s each on 16 vCPUs (Intel Xeon).", "relaxation of the likeliest forms by B3LYP-D4 in C-PCM water, in PySCF, 3 runs (18 to 22 atoms): 124 to 721 s each on 8 vCPUs (AMD EPYC, Intel Xeon).", "a search by a learned potential (OrbMol-v2, with a cheap continuum), with single points by B3LYP-D4 in C-PCM water in PySCF (3 atoms): 18 s on 8 vCPUs (AMD EPYC).", "relaxation of the likeliest forms by B3LYP-D4 in C-PCM water, in PySCF (3 atoms): 17 s on 4 vCPUs (AMD EPYC).", "vibrations by B3LYP-D4 in C-PCM water, in PySCF (3 atoms): 5 s on 4 vCPUs (AMD EPYC).", "def2-TZVPD single points in PySCF, in four functionals in SMD water, and in ωB97M-V also in C-PCM and a vacuum, 8 runs (3 to 22 atoms): 11 to 809 s each on 4 vCPUs (AMD EPYC, Intel Xeon).", "vibrations by B3LYP-D4 in C-PCM water, in PySCF, 4 runs (18 to 22 atoms): 288 to 507 s each on 16 vCPUs (AMD EPYC, Intel Xeon).", "a search of outer waters by a learned potential (OrbMol-v2, with a cheap continuum), 2 runs (57 to 58 atoms): 706 to 865 s each on 32 vCPUs (Intel Xeon).", "relaxation with outer waters by B3LYP-D4 in C-PCM water, in PySCF, 2 runs (57 to 58 atoms): 801 to 1,268 s each on 16 vCPUs (AMD EPYC).", "vibrations with outer waters by B3LYP-D4 in C-PCM water, in PySCF, 6 runs (57 to 58 atoms): 1,684 to 2,157 s each on 32 vCPUs (AMD EPYC, Intel Xeon).", "def2-TZVPD single points in PySCF, in three functionals in SMD water, 2 runs (57 to 58 atoms): 771 to 920 s each on 32 vCPUs (AMD EPYC, Intel Xeon).", "a search by a learned potential (OrbMol-v2, with a cheap continuum), with single points by B3LYP-D4 in C-PCM water in PySCF (21 atoms): 253 s on 16 vCPUs (AMD EPYC)."]}